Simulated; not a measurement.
{"subject": "Diffusion of one Mo adatom on Cu(100) with Zr in a quarter of its top layer", "series": ["Adatoms on Cu(100) with Zr in a quarter of its top layer, in which the adatom changes", "Mo adatoms on Cu(100), with a solute in a quarter of its top layer, in which the solute changes"], "substrate": "The cell has Cu₇₆Zr₄ and one adatom, in 10.07 × 10.07 Å at 90°, and is 22.6 Å high. It was cut from the fcc crystal (a = 3.561 Å in r²SCAN+rVV10), with close-packed rows along x, and its lowest 32 atoms are held. The added element's arrangement is a chosen model, p(2×2), and wasn't compared with others, such as mixed, clustered or misfitted ones. The clean slab was relaxed in each semilocal method, also from one random shake, which found nothing lower by over 0.02 eV. No other reconstruction was tried, whatever the real face does.", "method": {"r²SCAN+rVV10": "Plane-wave PAW in the DFT code, with a cutoff of 450 eV (the middle of a smooth one), 3 × 3 k-points centred on Γ, Gaussian smearing of 0.15 eV extrapolated to zero, and a dipole correction. Spin is collinear, with a free moment. Each site and saddle is converged to 0.03 eV/Å on DFT's own forces, and each saddle's DFT curvature along its path is negative or nearly zero, unless a doubt says otherwise. Forces had an SCF tolerance of 1e-6 eV an atom, which is looser than the default. Each energy had the default, and the program's search for lower electronic states.", "PBEsol": "Converged in the same way at its own lattice constant (+0.1%), with a cutoff of 420 eV. Its points began at r²SCAN+rVV10's, and it had no search of its own for other sites or paths.", "RPBE": "Converged in the same way at its own lattice constant (+3.2%), with a cutoff of 420 eV. Its points began at r²SCAN+rVV10's, and it had no search of its own for other sites or paths.", "search": "The learned potential PET-MAD-S v1.6.0, corrected to this case's 52 r²SCAN+rVV10 points, proposed the structures. From 9 unlike places it found 1 site and traced 3 paths between sites, and 5 exchanges with one surface atom, of which DFT followed the lowest if it came within about 0.6 eV of the hops. Every energy here is DFT's, but which sites a saddle joins, and the stability of each point in other directions, rest on that corrected potential.", "left_out": "The energies have no zero-point or thermal part, and no spin–orbit coupling. The cell is neutral, and the surface has no defects but those named."}, "known_errors": ["No measurement on a strained, capped, alloyed or partly covered metal was compared. Against 87 measured barriers on flat faces, mostly of metals, r²SCAN+rVV10's median error is 26% (0.08 eV), more often too high than too low, which misses our mark of 20%. Between cases that share an adatom or a substrate and differ by over 0.1 eV, it has the right order in 169 of 186 pairs, with a mean error of 47% of the mean difference. The measurements have errors too, and those of different laboratories sometimes differ severalfold. On the 67 that all three have, the median errors are 25% in r²SCAN+rVV10, 26% in PBEsol and 19% in RPBE.", "Against 26 measured adsorption energies of metal atoms, nearly all on metals, r²SCAN+rVV10's median error is 26% (0.53 eV; always guessing the measured median gives 15%), and it binds too strongly in 21. That misses our mark of 10%.", "A harder search from other starts, begun on another potential, was made for 24 random cases of this sort. It changed none of 31 barriers by over 0.03 eV, and 2 more had a value in only one of the searches. Rearranged structures are only met by chance, and it met one over 0.1 eV below the usual search's lowest in 1 of those cases. In one its lowest site was 1.6 eV (20%) higher.", "In 15 random cases on flat metals, two more layers with a finer k-mesh and more vacuum changed barriers by a mean of 0.01 eV (2% of their mean size) and at most 0.03 eV, and adsorption energies by a mean of 0.04 eV (1% or less of their mean size) and at most 0.14 eV. In 1 case the larger cell gave no barrier. In one more the two cells' lowest sites were unlike structures, 2.8 eV apart.", "In 11 random cases on flat metals, a wider cell changed barriers by a mean of 0.01 eV (3% of their mean size) and at most 0.07 eV, and adsorption energies by a mean of 0.04 eV (1% of their mean size) and at most 0.11 eV. In one more the two cells' lowest sites were unlike structures, 1.1 eV apart."], "meanings": "An adsorption energy is from the clean slab and the free atom, and is negative where the atom binds. A barrier for hopping is the highest saddle on the lowest route that was found from the adatom's lowest site to a copy of it, less that site's energy. A structure counts as rearranged, and not as a site, if an atom of the slab has left its place, or if the adatom lies over 2 Å below where it would touch the slab from above (by covalent radii). In an exchange the adatom takes a surface atom's place, and that atom becomes the adatom. Its barrier also counts from the lowest site.", "doubts": ["Some of these results are doubtful; see the notes after them."], "energies_eV": {"barrier for hopping, in the easiest direction": {"r²SCAN+rVV10": 0.333, "PBEsol": 0.294, "RPBE": 0.225}, "barrier for exchange with a surface atom": {"r²SCAN+rVV10": 0.0, "PBEsol": 0.003, "RPBE": 0.007}, "adsorption energy": {"r²SCAN+rVV10": -3.251, "PBEsol": -4.358, "RPBE": -3.165}}, "not_found": ["The energy after an exchange from the adatom's lowest site isn't given in r²SCAN+rVV10, as a structure that it uses has a whole endless row of the surface slid along, which only so small a cell allows.", "The adsorption energy in the rearranged structure isn't given in r²SCAN+rVV10, as a structure that it uses has a whole endless row of the surface slid along, which only so small a cell allows."], "agreement_between_methods": ["The barrier for hopping spans 0.108 eV among these 3 methods, or 38% of their mean size.", "The adsorption energy spans 1.193 eV among these 3 methods, or 33% of their mean size.", "Of the easiest hop and exchange, exchange is lower in r²SCAN+rVV10, PBEsol and RPBE.", "They agree on the sign of each energy that more than one of them gives."], "rates_per_second": {"about": "At 25, 100, 250 and 400 °C, for crossing one copy of that saddle from the site that its barrier counts from, by transition-state theory with no tunnelling or recrossing. The prefactors haven't been checked against measurements, and an error of 0.1 eV in a barrier changes a rate 49-fold at 25 °C and 5.6-fold at 400 °C.", "hopping, in the easiest direction": {"prefactor": "6.2e12, 7.8e12, 1.1e13, 1.4e13 (assumed to be kT/h, so these rates may be tenfold off or more)", "r²SCAN+rVV10": "1.5e7, 2.5e8, 6.8e9, 4.5e10", "PBEsol": "6.7e7, 8.3e8, 1.6e10, 8.8e10", "RPBE": "9.8e8, 7.1e9, 7.4e10, 2.9e11", "fastest_over_slowest": "67, 29, 11, 6.4"}, "exchange with a surface atom": {"prefactor": "6.2e12, 7.8e12, 1.1e13, 1.4e13 (assumed to be kT/h, so these rates may be tenfold off or more)", "note": "The barrier is under 3 kT from 25 °C in r²SCAN+rVV10, PBEsol and RPBE. The motion is then no longer by separate hops, and the rate is only a scale.", "r²SCAN+rVV10": "6.2e12, 7.8e12, 1.1e13, 1.4e13", "PBEsol": "5.5e12, 7.1e12, 1.0e13, 1.3e13", "RPBE": "4.7e12, 6.3e12, 9.3e12, 1.2e13", "fastest_over_slowest": "1.3, 1.2, 1.2, 1.1"}}, "routes_in_r²SCAN+rVV10": {"barrier for hopping, in the easiest direction": "Routes of this height span the whole plane. On the corrected potential one of them has 2 moves, of 2.7 and 2.4 Å, and advances by (5.0, 0.0) Å. At its highest saddle it is mostly the surface's atoms that move.", "barrier for exchange with a surface atom": "On the corrected potential the Cu atom that is pushed out ends 2.9 Å from where the adatom was."}, "sites_and_saddles_in_r²SCAN+rVV10": {"lowest site": {"place": "a fourfold hollow", "nearest_neighbours_A": "1 Zr at 2.29", "height_over_the_clean_slab's_outermost_atom_A": 1.22, "most_displaced_atom_of_the_slab": "Zr, by 0.45 Å", "adatom's_Bader_charge_e": -0.11, "adatom's_Hirshfeld_moment_muB": 1.05, "cell's_moment_muB": 1.13, "change_in_the_work_function_eV": -0.08, "atoms_around_the_adatom_A": "Mo 0.00 0.00 0.00; Zr 1.51 1.51 -0.84; Cu 1.34 -1.10 -1.75; Cu -1.11 1.34 -1.75; Cu -1.32 -1.32 -1.65; Cu 0.09 0.10 -3.47; Zr 1.27 -3.60 -1.23; Zr -3.61 1.28 -1.24"}, "saddle of the hop": {"energy_over_the_lowest_site_eV": 0.333, "place": "the site atop an atom", "nearest_neighbours_A": "1 Cu at 2.37, 2 Zr at 2.49", "height_over_the_clean_slab's_outermost_atom_A": 1.26, "most_displaced_atom_of_the_slab": "Cu, by 0.52 Å", "adatom's_Bader_charge_e": -0.43, "adatom's_Hirshfeld_moment_muB": 0.0, "change_in_the_work_function_eV": -0.02, "adatom's_rough_share_of_the_motion_along_the_path": 0.17, "atoms_around_the_adatom_A": "Mo 0.00 0.00 0.00; Cu -0.01 0.00 -2.37; Zr 2.27 0.00 -1.02; Zr -2.27 0.00 -1.02; Cu -0.01 -2.36 -1.55; Cu -0.02 2.36 -1.55; Cu 2.50 2.50 -1.81; Cu 2.50 -2.50 -1.81; Cu -2.53 -2.50 -1.81; Cu -2.53 2.50 -1.81; Cu 1.34 -1.33 -3.64; Cu 1.34 1.33 -3.64; Cu -1.37 1.33 -3.64; Cu -1.37 -1.33 -3.64"}, "saddle of the exchange": {"energy_over_the_lowest_site_eV": 0.0, "nearest_neighbours_A": "1 Zr at 2.30", "height_over_the_clean_slab's_outermost_atom_A": 1.22, "most_displaced_atom_of_the_slab": "Zr, by 0.47 Å", "adatom's_Bader_charge_e": -0.12, "adatom's_Hirshfeld_moment_muB": 1.09, "cell's_moment_muB": 1.19, "change_in_the_work_function_eV": -0.08, "adatom's_rough_share_of_the_motion_along_the_path": 0.01, "atoms_around_the_adatom_A": "Mo 0.00 0.00 0.00; Zr 1.42 1.60 -0.85; Cu 1.36 -1.04 -1.76; Cu -1.17 1.31 -1.74; Cu -1.33 -1.34 -1.64; Cu 0.07 0.11 -3.48; Zr 1.14 -3.51 -1.21; Zr -3.68 1.38 -1.25"}, "end of the exchange": {"energy_over_the_lowest_site_eV": -1.577, "nearest_neighbours_A": "1 Zr at 2.35, 1 Cu at 2.41, 1 Cu at 2.55, 1 Cu at 2.57, 1 Zr at 2.63", "height_over_the_clean_slab's_outermost_atom_A": -0.24, "most_displaced_atom_of_the_slab": "Cu, by 2.86 Å, with its neighbours 1 Mo at 2.41, 1 Cu at 2.43, 1 Cu at 2.48, 1 Zr at 2.93 Å", "place": "in the place of the atom that it pushed out", "adatom's_Bader_charge_e": -0.07, "adatom's_Hirshfeld_moment_muB": 0.0, "change_in_the_work_function_eV": 0.1, "atoms_around_the_adatom_A": "Mo 0.00 0.00 0.00; Zr 0.07 -2.26 0.65; Cu 1.65 0.47 1.69; Cu -1.19 0.53 -2.19; Cu 1.33 0.53 -2.13; Zr 0.12 2.60 0.38; Cu -2.51 -0.90 -0.12; Cu 2.61 -0.94 -0.11; Cu -2.26 1.59 -0.30; Cu 2.51 1.59 -0.29; Cu -1.16 -1.97 -1.95; Cu 1.27 -1.98 -1.95; Cu -1.14 3.04 -2.04; Cu 1.33 3.03 -2.05; Cu 0.07 -0.77 -3.84; Cu -2.28 -3.45 -0.26"}, "rearranged structure": {"energy_over_the_lowest_site_eV": -1.949, "nearest_neighbours_A": "1 Zr at 2.44, 1 Cu at 2.55, 1 Zr at 2.57", "height_over_the_clean_slab's_outermost_atom_A": -0.2, "most_displaced_atom_of_the_slab": "Cu, by 2.97 Å, with its neighbours 1 Cu at 2.34, 1 Cu at 2.54, 1 Mo at 2.55, 1 Zr at 2.69 Å", "adatom's_Bader_charge_e": -0.1, "adatom's_Hirshfeld_moment_muB": 0.0, "change_in_the_work_function_eV": 0.43, "atoms_around_the_adatom_A": "Mo 0.00 0.00 0.00; Zr -2.40 -0.39 0.21; Cu 0.88 -1.83 1.54; Zr 2.55 -0.24 0.15; Cu 1.24 1.03 -2.09; Cu -1.29 2.31 0.04; Cu -0.25 -2.62 -0.36; Cu -1.30 1.03 -2.09; Cu 1.26 2.35 0.04; Cu 1.22 -1.49 -2.00; Cu -1.34 -1.45 -2.11; Cu 2.40 -3.03 -0.09; Cu -0.04 -0.23 -3.87; Cu -2.72 -3.14 -0.19"}}, "clean_surface": {"work_function_eV": {"r²SCAN+rVV10": 3.65, "PBEsol": 3.7, "RPBE": 3.53}, "top_layer's_d_band_centre_from_the_Fermi_level_eV": {"r²SCAN+rVV10": {"Cu": -2.87, "Zr": 0.55}}}, "free_atom": {"moment_muB": {"r²SCAN+rVV10": 6.0, "PBEsol": 6.0, "RPBE": 6.0}}, "notes_on_the_results": {"doubts": ["The search met a structure in which the atom has gone beneath the surface, or displaced or reacted with its atoms, and which is 1.95 eV lower in r²SCAN+rVV10. So any barriers are those of a metastable adatom, and the barrier to that structure, which wasn't calculated, may be lower.", "The methods give the adatom unlike spins at its lowest site, with 1.1 μB in r²SCAN+rVV10, 0.0 μB in PBEsol and 0.0 μB in RPBE."]}, "run_times": ["r²SCAN+rVV10 relaxation of a bulk metal in the DFT code (1 atoms): 8 s on 8 vCPUs (AMD EPYC).", "r²SCAN+rVV10 relaxation of a clean slab (80 atoms): 430 s on 16 vCPUs (AMD EPYC).", "search for sites and paths on the learned potential PET-MAD-S v1.6.0 (81 atoms): 740 s on 8 vCPUs (AMD EPYC).", "r²SCAN+rVV10 single points that steer the search in the DFT code, 10 runs (81 atoms): 162 to 941 s each on 16 vCPUs (AMD EPYC, Intel Xeon, Intel Xeon 6975P-C).", "search for sites and paths on the learned potential PET-MAD-S v1.6.0, corrected to the DFT points so far, 5 runs (81 atoms): 922 to 2,116 s each on 8 vCPUs (AMD EPYC, Intel Xeon).", "r²SCAN+rVV10 points that settle a minimum, and its search for lower states, in the DFT code, 5 runs (81 atoms): 732 to 2,568 s each on 16 vCPUs (AMD EPYC, Intel Xeon, Intel Xeon Platinum 8488C).", "r²SCAN+rVV10 points that settle a saddle, and its search for lower states, in the DFT code, 4 runs (81 atoms): 712 to 4,569 s each on 16 vCPUs (AMD EPYC, Intel Xeon 6975P-C, Intel Xeon Platinum 8488C).", "r²SCAN+rVV10 single point of a clean slab, with the search for lower states, in the DFT code (80 atoms): 449 s on 16 vCPUs (AMD EPYC).", "r²SCAN+rVV10 states of a free atom in the DFT code (1 atoms): 25 s on 8 vCPUs (AMD EPYC).", "PBEsol relaxation of a bulk metal in the DFT code (1 atoms): 7 s on 8 vCPUs (AMD EPYC).", "PBEsol relaxation of a clean slab, 2 runs (80 atoms): 44 to 242 s each on 16 vCPUs (AMD EPYC, Intel Xeon).", "PBEsol single point of a clean slab, with the search for lower states, in the DFT code (80 atoms): 271 s on 16 vCPUs (Intel Xeon).", "PBEsol states of a free atom in the DFT code (1 atoms): 10 s on 8 vCPUs (AMD EPYC).", "PBEsol points that settle a minimum, and its search for lower states, in the DFT code (81 atoms): 1,272 s on 16 vCPUs (Intel Xeon).", "PBEsol points that settle a saddle, and its search for lower states, in the DFT code, 2 runs (81 atoms): 733 to 938 s each on 16 vCPUs (AMD EPYC, Intel Xeon).", "RPBE relaxation of a bulk metal in the DFT code (1 atoms): 6 s on 8 vCPUs (AMD EPYC).", "RPBE relaxation of a clean slab, 2 runs (80 atoms): 32 to 380 s each on 16 vCPUs (AMD EPYC).", "RPBE single point of a clean slab, with the search for lower states, in the DFT code (80 atoms): 592 s on 16 vCPUs (Intel Xeon).", "RPBE states of a free atom in the DFT code (1 atoms): 9 s on 8 vCPUs (AMD EPYC).", "RPBE points that settle a minimum, and its search for lower states, in the DFT code (81 atoms): 754 s on 16 vCPUs (AMD EPYC).", "RPBE points that settle a saddle, and its search for lower states, in the DFT code, 2 runs (81 atoms): 2,125 to 3,564 s each on 16 vCPUs (Intel Xeon)."]}